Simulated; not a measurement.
{"formula": "UNi2B2C", "space_group": "I4/mmm", "property": "optical response and colour of a metal", "method": {"name": "r²SCAN", "program": "dft", "known_error": "In our tests on 21 metals, its reflectance near 633 nm missed the measured one by 4 percentage points in the median, but by 19 to 28 in copper, TiN and AuAl₂, and in an earlier test by 38 in VN."}, "notes": ["The spectrum is that of independent particles, without local fields or spin–orbit coupling. The free electrons' damping isn't calculated, but taken as 0.1 eV. The transitions between bands are smeared by 0.1 eV, and their lifetimes, which would smooth peaks and dips, are left out.", "A reflectance is a flat surface's at normal incidence, and the colour is that of its mirror reflection in daylight. They and ε are means over polarisations. The film is free-standing and has that mean ε, and the sunlight is AM1.5G. The sphere is far smaller than the wavelength, and a value for a range is a mean over photon energy.", "These are the figures of the magnetic order that is given, and can change much with that order. The plasma energy and colour can be far off if the moments are false. Correlation, which makes the electrons of a narrow f band heavier, is left out, so the real plasma energies are probably lower. Its magnetic order, with its orbitals, has less symmetry than the structure, and so adds to any difference between polarisations. Domains, or warmth, would average that part out. r²SCAN misplaces the f levels of uranium, so the transitions from or to them are unreliable.", "The lowest plasmon is taken as the first energy at which ε₁ rises through zero with an ε₂ under 2, or under 5 if that zero is sharp. The strongest peak of energy loss can lie far higher. Over 8 eV ε₁ often grazes zero, so the plasmon can be many eV wide, and another zero could have counted. Its energy hasn't been tested against measurement.", "The remaining notes are on the crystal's structure and ground state.", "A partly filled 5f shell has several states in r²SCAN, and a calculation can end in one that is up to 0.1 eV per atom above the lowest, with another gap and another ranking of the magnetic orders. In our tests, r²SCAN's volumes for metals with moments on uranium ran from 4% too small to 7% too large.", "DFT can miss strong correlation in the 5f bands of uranium, so the real states at the Fermi level may be quite different.", "r²SCAN can give a metal moments that are too large, or that the real one lacks, and can choose the wrong order."], "caution": "The crystal's structure or ground state is in some doubt; see the notes after the results.", "structure": {"cell": {"a": 3.521, "c": 10.411}, "sites": [["U", "2a", 0, 0, 0], ["Ni", "4d", 0, 0.5, 0.25], ["B", "4e", 0, 0, 0.3549], ["C", "2b", 0, 0, 0.5]], "relaxed_in": "r²SCAN", "starting_structure": "a calculated one from the Materials Project"}, "values": {"unscreened_plasma_energy_of_free_electrons_eV": 2.62, "polarisation_of_plasmon_and_onset": "along c", "lowest_plasmon_eV": 18.52, "interband_onset_eV": null, "reflectance_percent": {"450 nm": 50, "550 nm": 52, "633 nm": 55, "650 nm": 55}, "permittivity_at_633_nm": {"ε1": -1.8, "ε2": 19}, "interband_ε2": {"0.5 eV": 91, "0.75 eV": 56, "1 eV": 37, "1.25 eV": 27, "1.5 eV": 24, "2 eV": 19, "3 eV": 12, "5 eV": 7.1}, "plasmonic_quality_−ε1/ε2_at_633_nm": 0.09, "colour_CIELAB": {"L*": 78, "a*": -1, "b*": 3, "C*": 3}, "sunlight_absorbed_by_an_opaque_piece_percent": 42, "daylight_through_a_10_nm_film_percent": 25, "width_of_hyperbolic_range_eV": null, "absorption_of_a_small_sphere_in_water_um2_per_um3": {"400 to 700 nm": 17, "700 to 1350 nm": 5.4}, "mean_interband_ε2_from_800_to_2500_nm": 43}, "ground_state": {"method": "r²SCAN", "program": "dft", "energy_above_hull_meV_per_atom": 0, "magnetic_order": "antiferromagnetic"}, "notes_on_the_results": {"notes": ["The free electrons' plasma energy is 2.62 eV (2.5 across c and 2.7 along c). The plasmon is given for light polarised along c, where the crystal conducts best. That polarisation's ε₁ first rises through zero at 1.86 eV, but with an ε₂ of 17 that is too damped to count as a plasmon. The lowest zero that is sharp, or has little loss, is the plasmon at 18.52 eV.", "For light polarised along c, the ε₂ of the transitions between bands is already over 1 at 0.3 eV, the lowest energy that is looked at, so no onset is given. A clear window, in which it stays under 1 just above the plasmon, is looked for only where the plasmon lies under 5 eV.", "At 633 nm, by axis, ε is −3.0 + 20i across c and 0.76 + 18i along c. Depending on the polarisation, the reflectance runs from 51 to 60%, a contrast of 9 points.", "The absorption of a small sphere of it in water has no strong, clear peak between 0.5 and 5 eV, but rises to 52 μm² per μm³ by 5 eV. The sphere's plasmon needs ε₁ near −3.5 and a small ε₂.", "From 4.33 eV to 5.40 eV, ε₁ is negative for one polarisation and positive for another, and that is the widest of several such stretches. But to count as hyperbolic it has to be larger in size than ε₂ in both, and no such range is 0.05 eV wide. Within that stretch it comes nearest at 5.12 eV, where ε is 2.6 + 7.1i across c and −1.5 + 6.7i along c.", "The order of its spins splits polarisations that the structure makes alike, so its contrast between polarisations and any hyperbolic range may owe something to that order, and aren't given as values.", "The remaining notes are on the crystal's structure and ground state.", "The ground state's moments on uranium are the spins alone, without the orbital moments that spin–orbit coupling brings. The real moments on uranium, and their order, may be quite different, and in many such metals they vanish.", "In its magnetic order, a distortion strains the crystal by up to 0.9%, which is averaged out in the structure that is given."]}, "run_times": {"this_property": ["r²SCAN single point with independent-particle optics (12 atoms, 784 k-points, 88 empty bands, spin-polarised): 53 min on 16 vCPUs (AMD EPYC)."]}}